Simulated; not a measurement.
{"formula": "MgNiRhO4", "space_group": "Imma", "property": "magnetocrystalline anisotropy and orbital moments", "method": {"name": "r²SCAN with spin–orbit coupling, by second variation with a local stand-in for r²SCAN's exchange–correlation kernel in the spins' response", "program": "dft", "known_error": "On 20 ferromagnetic metals in our tests, given their measured structures and orders, it had the measured easy direction for 15 and the anisotropy constant within a factor of two for 10, but another order can reverse its sign."}, "notes": ["The finest k-mesh has 2,744 points, with 91 empty bands and a smearing of 0.1 eV.", "An element's sites are numbered as they come in the structure.", "The remaining notes are on the crystal's structure and ground state.", "r²SCAN+U can choose the wrong magnetic order, or give one to a crystal that really has none."], "caution": "Some of these results are doubtful; see the notes after them.", "structure": {"cell": {"a": 5.875, "b": 6.025, "c": 8.495}, "sites": [["Mg", "4e", 0, 0.25, 0.6358], ["Ni", "4c", 0.25, 0.25, 0.25], ["Rh", "4a", 0, 0, 0], ["O", "8h", 0, 0.0217, 0.2328], ["O", "8i", 0.2294, 0.25, 0.0028]], "relaxed_in": "r²SCAN+U (U = 2.4 eV on Ni)", "starting_structure": "a calculated one from the Alexandria database"}, "values": {"anisotropy_constant_MJ_per_m3": null}, "ground_state": {"method": "r²SCAN+U", "program": "dft", "energy_above_hull_meV_per_atom": 50, "magnetic_order": "ferrimagnetic"}, "notes_on_the_results": {"notes": ["None of the figures below is given as a value, since it is an oxide or a halide that comes out as a metal, which is often false and then spoils the anisotropy.", "Spin–orbit coupling is added to the collinear state by second variation. In r²SCAN the spin moments within atomic spheres are Ni 1.38, Rh −0.34, O1 −0.04, O2 0.04 μB. This calculation leaves out the U, so its moments and gap differ from the ground state's. The net spin moment gives μ₀M = 0.16 T. The magnetic atoms are taken to be those of Ni.", "The easiest direction comes out as c. Spins along a cost 1.71 meV per magnetic atom more, and along b, the hardest, 1.79. The barrier between the first two is K = 3.65 MJ/m³, to within about 0.14 from the k-points and their smearing.", "Orbital moments within atomic spheres, in second variation, with the spins along c and then along a, and positive where parallel to the atom's spin: Ni 0.058 and 0.070; Rh 0.094 and 0.017; O1 0.008 and 0.003; O2 0.000 and −0.004 μB.", "The remaining notes are on the crystal's structure and ground state.", "The crystal comes out as a metal with its U, which suits insulators: a U favours moments, and an order of charges or orbitals that would open a gap can be missed.", "The ground state leaves out spin–orbit coupling, which is strong on Rh, and can change or remove the moments, and with them the order and any gap."]}, "run_times": {"this_property": ["r²SCAN single point with force-theorem magnetic anisotropy, 2 runs (14 atoms, 7×7×7 k-mesh, spin-polarised): 40 s and 1.9 min (14×14×14 k-mesh for the non-self-consistent bands) on 16 vCPUs (AMD EPYC).", "pymatgen, Ewald sums of magnetic dipoles: 1 s on 4 vCPUs (AMD EPYC).", "Together these used 40 vCPU-minutes."]}}